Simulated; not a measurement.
{"formula": "Ba13Ca2", "space_group": "P-1", "property": "surface energy and work function", "of": {"face": "(0 2 3)", "termination": "Ba13Ca2, with Ba13Ca2 at 3.55 Å beneath it as cut"}, "method": {"name": "r²SCAN on a slab", "program": "dft", "known_error": "In our r²SCAN tests on four faces of Fe and Ni, work functions were 0.25 to 1.0 eV too low, and Fe's mean surface energy matched measurement; other magnets' are untested."}, "notes": ["The slab was started in the crystal's magnetic order, and no other was tried at the face.", "The surface stress is rough: in our test on one face of a metal, it went from 0.8 to 1.9 N/m with the mesh and the thickness.", "The cut breaks 12.8 Ba–Ba (4.31 to 5.08 Å) and 3.0 Ba–Ca (4.19 to 4.29 Å) bonds per nm², for the two new faces together.", "The slab is bare and stoichiometric. A learned potential (PET-OMat) chose its cut and starting positions, from which r²SCAN relaxed it. A reconstruction may have been missed, and no other thickness was tried."], "caution": "Some of these results are doubtful; see the notes after them.", "values": {"surface_energy_J_per_m2": 0.32, "work_function_eV": 2.48, "tensile_surface_stress_averaged_over_directions_N_per_m": 0.0, "outer_atoms_move_out_from_slab_middle_A": {"Ba": {"least": -0.22, "greatest": 0.23}, "Ca": {"least": -0.53, "greatest": -0.38}}}, "structure": {"cell": {"a": 8.235, "b": 11.15, "c": 11.314, "alpha": 67.25, "beta": 81.92, "gamma": 83.08}, "sites": [["Ba", "1a", 0, 0, 0], ["Ba", "2i", 0.1374, 0.7818, 0.4723], ["Ba", "2i", 0.1992, 0.1998, 0.2017], ["Ba", "2i", 0.2614, 0.5978, 0.9294], ["Ba", "2i", 0.3313, 1.0071, 0.6619], ["Ba", "2i", 0.3724, 0.411, 0.4041], ["Ba", "2i", 0.4743, 0.7959, 0.1328], ["Ca", "2i", 0.0654, 0.3916, 0.7479]], "relaxed_in": "r²SCAN", "starting_structure": "a calculated one from the Alexandria database", "slab": {"atoms": 45, "thickness_A": 10.7, "surface_cell": {"a": 8.24, "b": 32.33, "gamma": 88.5}}}, "ground_state": {"method": "r²SCAN", "program": "dft", "energy_above_hull_meV_per_atom": 0, "magnetic_order": "ferromagnetic", "kind_of_order_is_decided_in_this_method": false}, "notes_on_the_results": {"notes": ["The atoms of so soft a crystal can stay where the learned potential left them, with forces under the limit, so the outer atoms' moves are unsure.", "The remaining notes are on the crystal's structure and ground state.", "The magnetic order is undecided, since no order with opposed spins was tried. DFT often gives a metal weak moments that the real one lacks, so this one's may not be real."]}, "run_times": {"this_property": ["The learned potential PET-OMat, first guess at the structure, which DFT may not use (15 atoms): 8 s on 4 vCPUs (AMD EPYC).", "The learned potential PET-OMat, screening and relaxations of candidate slabs, 3 runs (at most 96 atoms): from 33 s (1 face) to 5.9 min (20 faces) on 16 vCPUs (AMD EPYC), summing to 7.2 min.", "r²SCAN relaxation in a fixed cell, 3 runs (45 atoms, spin-polarised, cell with vacuum): from 34 min (6 k-points, 9 steps) to 35 min (6 k-points, 12 steps) on 16 vCPUs (Intel Xeon), summing to 1.7 h.", "r²SCAN single point, 5 runs (spin-polarised): from 9.4 min (15 atoms, 266 k-points) to 24 min (45 atoms, 15 k-points, cell with vacuum) on 16 vCPUs (Intel Xeon), summing to 86 min.", "r²SCAN single point (45 atoms, 15 k-points, spin-polarised, cell with vacuum): 44 min on 32 vCPUs (Intel Xeon).", "Together these used 76 vCPU-hours.", "These runs were for 3 cuts of its faces together."]}}